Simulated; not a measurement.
{"formula": "NaLa3SiS7", "space_group": "P6_3", "property": "refractive index and optical absorption", "method": {"name": "r²SCAN by independent particles, moved to HSE06's gap, without excitons, local fields, phonons or spin–orbit coupling", "program": "dft", "known_error": "In our tests on 54 crystals with direct gaps over 1.2 eV, it missed the refractive index measured below the gap by 3% on average, while Abbe numbers were about a quarter too high, and absorption near the edge was often only half the measured."}, "notes": ["r²SCAN misplaces the f levels of La, so the transitions from or to them are unreliable.", "The onsets share the error of HSE06's gap. In our tests on 150 semiconductors to which it gave 1 to 4 eV, HSE06 missed the measured gap by 0.3 eV on average, and was up to about 1 eV too narrow in ionic ones.", "The remaining notes are on the crystal's structure and ground state.", "The gap in r²SCAN is typically 20 to 30% too narrow, by our tests."], "values": {"refractive_index_at_long_wavelengths": 2.43, "electronic_permittivity": 5.89, "refractive_index_at_589_nm": 2.56, "refractive_index_at_589_nm_by_polarisation": {"across c": 2.55, "along c": 2.56}, "birefringence_at_long_wavelengths": 0.011, "birefringence_at_589_nm": 0.012, "abbe_number": 14, "onset_of_direct_absorption_at_1_per_μm_eV": 3.5, "onset_above_band_gap_eV": 0.57, "onset_of_direct_absorption_at_10_per_μm_eV": 3.78, "direct_absorption_at_589_nm_per_μm": 0, "efficiency_of_an_ideal_solar_cell_0.5_μm_thick_by_direct_absorption_percent": 1.9}, "structure": {"cell": {"a": 10.471, "c": 5.823}, "sites": [["Na", "2a", 0, 0, 0], ["La", "6c", 0.1217, 0.3603, 0.2373], ["Si", "2b", "1/3", "2/3", 0.6496], ["S", "2b", "1/3", "2/3", 0.0107], ["S", "6c", 0.0838, 0.2538, 0.751], ["S", "6c", 0.1191, 0.5943, 0.5089]], "relaxed_in": "r²SCAN", "starting_structure": "a guess, made by putting other elements into another crystal's structure, and relaxing or resizing it with learned potentials"}, "ground_state": {"method": "r²SCAN", "program": "dft", "energy_above_hull_meV_per_atom": 0, "magnetic_order": "none"}, "notes_on_the_results": {"notes": ["Every transition is moved up by 0.55 eV, which makes the least direct gap 3.10 eV, as in HSE06. The band gap in HSE06 is 2.92 eV, and without phonons nothing is absorbed between the two.", "The transition across r²SCAN's least direct gap, at M, is forbidden or nearly so: its Kane energy 2|p|²/m is under 0.01 eV. The first transition at that point whose mean Kane energy is 1 eV or more lies 1.13 eV higher.", "Direct absorption that is under 1 per μm, but can still matter in a thick piece, begins at the least direct gap of 3.10 eV.", "Some polarisation reaches 1 per μm at 3.42 eV, and at 3.55 eV all of them do, a spread of 0.12 eV. By axis, it is first reached at 3.42 eV across c and 3.55 eV along c.", "Up to 10 eV, the mean ε₂, smoothed by 0.1 eV, has a peak of 9.9 at 6.2 eV.", "Sunlight (AM1.5G) offers 2.3 mA/cm² above the band gap of 2.92 eV, of which a film 500 nm thick on a mirror, with no reflection at its front, absorbs 0.8 by direct transitions. With only the radiative loss of a perfect absorber with that gap, a film's efficiency would be 1.9%."]}, "run_times": {"this_property": ["HSE06 single point with band energies (24 atoms, 36 k-points, bands at 2 k-points): 40 s on 32 vCPUs (Intel Xeon).", "r²SCAN single point with independent-particle optics (24 atoms, 45 k-points, 263 bands, k·p interpolation between the k-points): 2.5 min on 4 vCPUs (AMD EPYC).", "r²SCAN single point with independent-particle optics (24 atoms, 45 k-points, 1 k-point for the optics, 119 empty bands): 49 s on 4 vCPUs (AMD EPYC).", "Together these used 35 vCPU-minutes."]}}